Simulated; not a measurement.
{"formula": "IrSbS", "space_group": "Pbca", "property": "point defect", "of": {"defect": "Cl on S's site"}, "method": {"name": "HSE06 supercell at one k-point, with the atoms held where r²SCAN left them after a search in PBEsol, and corrected for its size", "program": "VASP 6.6.1, with our DFT code for the band gap and the permittivities, our DFT code for the step to the valence-band top, and pydefect 0.10.1 for the correction", "known_error": "Twenty donors' levels were 0.13 eV from measured ones on average, but the eight deeper than 0.1 eV were 0.3 off and the worst 1.2. Any check of this hybrid's levels against measurement, here or in the notes, used r²SCAN's step from the supercell's highest filled level to the valence-band top. None was repeated with the hybrid's own step, which is used here. That step is calculated in our DFT code, and is taken to be the same in VASP."}, "notes": ["Charges from +1 to −1 were calculated, in a supercell of 96 atoms whose images lie 12.3 Å apart. There, at one mean-value k-point, away from Γ, VASP relaxed ten defect structures with PBEsol, and then, with r²SCAN, the best at each charge that the defect held. A relaxation stops, often at its first step in the second functional, once it is predicted to gain under 4 meV more in the first or 8 meV in the second, and that gain is counted. One that runs out of steps may have up to 50 meV left. The size correction (after Kumagai and Oba) uses a static permittivity of 17.3 to 19.3 by axis.", "Only the nearest neighbours are listed, so longer bonds may be left out.", "The remaining notes are on the crystal's structure and ground state.", "The gap in r²SCAN is typically 20 to 30% too narrow, by our tests."], "caution": "Some of these results are doubtful; see the notes after them.", "values": {"host_band_gap_eV": 2.08, "stable_charges": [1, 0], "further_charges_may_be_stable": true, "transition_levels": [{"charges": "+1/0", "above_valence_band_eV": null, "below_conduction_band_eV": null}]}, "structure": {"cell": {"a": 6.074, "b": 6.159, "c": 12.189}, "sites": [["Ir", "8c", 0.0102, 0.1755, 0.1202], ["Sb", "8c", 0.118, 0.061, 0.3203], ["S", "8c", 0.1226, 0.6905, 0.5675]], "relaxed_in": "r²SCAN", "starting_structure": "a guess, made by putting other elements into another crystal's structure, and relaxing or resizing it with learned potentials"}, "ground_state": {"method": "r²SCAN", "program": "our DFT code", "energy_above_hull_meV_per_atom": 0, "magnetic_order": "none"}, "notes_on_the_results": {"notes": ["VASP then ran HSE06 on three of the defect's structures and on the perfect cell, with the atoms held. Those are the states that were stable in r²SCAN or might become so, and the hybrid hasn't tested any other charge. The valence-band top is the perfect cell's highest level, moved by HSE06's own step from its k-point to the true top, and the gap of 2.1 eV is HSE06's by our DFT code. These values leave out spin–orbit coupling, which hardly changes the ground state's gap. The step from the perfect cell's highest filled level to the valence-band top is 0.06 eV, by two HSE06 runs in our DFT code on r²SCAN's structures: the perfect supercell at its one k-point, and the crystal's own cell on a k-mesh. Having only one k-point shifts that level, usually downwards through the exact exchange, and counting the step from it cancels that error.", "A carrier is widely spread in the hybrid. In so small a cell its exchange with itself and the size correction then make its level too deep, so that isn't settled.", "A charge of −1 isn't counted, since its last carriers are probably the band's own, which only so small a cell holds near the defect.", "As the Fermi level rises through the gap, the defect's charge seems to go from +1 to 0, then −1. (+1/0) isn't settled, and came out 1.77 eV above the valence-band top and 0.31 eV below the conduction-band bottom. (0/−1) isn't settled, and came out 1.99 eV above the valence-band top and 0.09 eV below the conduction-band bottom.", "Counting from the valence-band top, the study from r²SCAN's energies, in the same gap, has (+1/0) at 1.92 eV.", "At a charge of +1, it has 3 Ir at 2.52 Å and 1 Sb at 2.65 Å, where S had 3 Ir at 2.43 to 2.46 Å and 1 Sb at 2.52 Å. At a charge of 0, with one unpaired electron and 43% of the atoms' spin on two Ir, it has 3 Ir at 2.50 to 2.63 Å and 1 Sb at 2.62 Å, where S had 3 Ir at 2.43 to 2.46 Å and 1 Sb at 2.52 Å. At a charge of −1, it has 3 Ir at 2.50 to 2.70 Å and 1 Sb at 2.60 Å, where S had 3 Ir at 2.43 to 2.46 Å and 1 Sb at 2.52 Å.", "At a charge of 0 and −1 a carrier has a wide orbital, which in so small a cell gains up to 0.07 eV too much by exchange with itself, so it may be bound that much less.", "This method has missed carriers that trap themselves on low-spin Co in its oxides, so it may miss one on Ir here, and a level near a band edge may in truth be deeper. At a charge of −1 the extra electrons spread widely from each of the search's usual starting structures that settled in PBEsol, whose conduction band lies too low. So four distorted starting structures were relaxed again at a k-point where that band lies 0.15 eV higher. None gave a settled structure with those electrons localised in the gap. A DX centre isn't ruled out.", "Another form of this crystal is 4 meV per atom lower, so this one may be unstable to a distortion that this supercell can't hold."]}, "run_times": {"this_property": ["Our DFT code, r²SCAN single point (24 atoms, 24 k-points): 16 s on 4 vCPUs (AMD EPYC).", "Our DFT code, HSE06 single point with band energies (24 atoms, 75 k-points, bands at 6 k-points): 7.0 min on 32 vCPUs (AMD EPYC).", "Our DFT code, r²SCAN single point with band energies (24 atoms, 75 k-points, bands at 4 k-points): 9 s on 16 vCPUs (AMD EPYC).", "Our DFT code, r²SCAN DFPT Γ-point phonons, permittivity and Born charges with their ground state (24 atoms, 48 k-points, further k-points of its own for the field's response): 2.7 min on 16 vCPUs (AMD EPYC).", "pydefect, finite-size charge corrections, 12 runs: 2 s each on 4 vCPUs, summing to 24 s.", "Our DFT code, HSE06 single point of the perfect supercell for the step to the valence-band top (96 atoms, 1 k-point): 66 s on 16 vCPUs (Intel Xeon).", "Our DFT code, HSE06 single point with band edges for the step to the valence-band top (24 atoms, 32 k-points): 59 s on 16 vCPUs (Intel Xeon).", "Its runs, timed or not, include those on the perfect crystal, and the semilocal search for the defect's structures."]}}